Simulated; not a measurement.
{"formula": "Mg2CuAuSb2", "space_group": "Pm", "property": "orbital make-up of the electronic states", "method": {"name": "r²SCAN, with Löwdin's projections of the states", "program": "our DFT code", "known_error": "In our tests on 61 crystals, our DFT code and VASP agreed within 0.05 eV on a centre and 1 point on a share nine times in ten, but another choice of orbitals often changes a share by 10 to 60% of itself, and typically moves a centre by 0.1 eV, or by 0.3 for an early metal's d and 0.7 for a metal's p."}, "notes": ["Our DFT code projects the states on free atoms' orbitals, made orthogonal by Löwdin's method, and our own script averages over energy, so counts and shares are approximate.", "A shell's centre is the mean energy of the middle 80% of its filled states, over all its element's atoms, and its marks are the means around their 10% and 90% points. Its count includes its share of the bonds, so a formally empty shell has one too.", "Energies are from the Fermi level, and states are counted down to −12 eV, or −17 for Sb 5s and Sb 5p. A shell may have gaps between its marks, so its centre is a mean and needn't be a level. Weight in a distant band can pull a mark far out, and the centre too.", "Densities of states are of both spins, and are converged to about 5%, except beside narrow peaks and in dips. Those at the Fermi level are averaged over about 0.1 eV, so beside a steep edge they take in its tail.", "These states are calculated without spin–orbit coupling, which would split Au 5d and Sb 5p."], "caution": "Some of these results are doubtful; see the notes after them.", "structure": {"cell": {"a": 7.764, "b": 4.484, "c": 14.864, "beta": 100.05}, "sites": [["Mg", "1a", 0, 0, 0], ["Mg", "1a", 0.2475, 0, 0.7532], ["Mg", "1a", 0.4956, 0, 0.5017], ["Mg", "1a", 0.7477, 0, 0.2458], ["Mg", "1b", 0.2439, 0.5, 0.2452], ["Mg", "1b", 0.4964, 0.5, 0], ["Mg", "1b", 0.7484, 0.5, 0.7521], ["Mg", "1b", 0.9958, 0.5, 0.5009], ["Cu", "1a", 0.1828, 0, 0.5644], ["Cu", "1a", 0.6859, 0, 0.0601], ["Cu", "1a", 0.9359, 0, 0.8146], ["Cu", "1b", 0.1826, 0.5, 0.059], ["Au", "1a", 0.4319, 0, 0.3091], ["Au", "1b", 0.4333, 0.5, 0.8136], ["Au", "1b", 0.6847, 0.5, 0.5649], ["Au", "1b", 0.9357, 0.5, 0.3105], ["Sb", "1a", 0.1246, 0, 0.3831], ["Sb", "1a", 0.3698, 0, 0.1155], ["Sb", "1a", 0.6369, 0, 0.879], ["Sb", "1a", 0.8873, 0, 0.6328], ["Sb", "1b", 0.1091, 0.5, 0.877], ["Sb", "1b", 0.3565, 0.5, 0.6215], ["Sb", "1b", 0.6217, 0.5, 0.3743], ["Sb", "1b", 0.8698, 0.5, 0.117]], "relaxed_in": "r²SCAN", "starting_structure": "a calculated one from the Open Quantum Materials Database"}, "values": {"filled_shells": {"Cu 3d": {"electrons_per_atom": 9.8, "centre_eV": -4.08, "lower_mark_eV": -4.7, "upper_mark_eV": -3.1}, "Au 5d": {"electrons_per_atom": 9.7, "centre_eV": -6.09, "lower_mark_eV": -6.9, "upper_mark_eV": -4.6}, "Sb 5s": {"electrons_per_atom": 1.8, "centre_eV": -10.31, "lower_mark_eV": -11.5, "upper_mark_eV": -4.6}, "Sb 5p": {"electrons_per_atom": 4.3, "centre_eV": -3.81, "lower_mark_eV": -6.8, "upper_mark_eV": -1.3}}, "states_at_the_fermi_level_per_eV_per_atom": 0.085, "mean_states_per_eV_per_atom_in_ranges_from_the_fermi_level": {"−1.5 to 0 eV": 0.18, "−0.3 to 0 eV": 0.079, "0 to 0.3 eV": 0.089, "0 to 1.5 eV": 0.33}, "shares_at_the_fermi_level_percent": {"Sb 5p": 33, "Cu 3d": 7, "Sb 5s": 6, "Au 5d": 6, "the rest": 48}, "states_at_the_fermi_level_per_eV_per_atom_of_its_element": {"Cu 3d": 0.035, "Au 5d": 0.03, "Sb 5s": 0.016, "Sb 5p": 0.084}}, "ground_state": {"method": "r²SCAN", "program": "our DFT code", "energy_above_hull_meV_per_atom": 4, "magnetic_order": "none"}, "notes_on_the_results": {"notes": ["Within 1.5 eV of the Fermi level the density of states, per eV and atom and averaged over about 0.1 eV, is highest (0.57) at +1.25 eV. Within 1.5 eV of the Fermi level it is lowest (0.074) at −0.10 eV.", "The rest of the states lies in shells that aren't named, such as most elements' outer s, or in no orbital, as between the atoms. At the Fermi level it is so large that the named shells are a poor description. Most metals' empty p shells aren't projected on, so their neighbours' counts and shares take in part of that weight."]}, "run_times": {"this_property": ["Our DFT code, r²SCAN single point with density of states (24 atoms, 120 k-points, 675-point k-mesh for the density of states): 11 min on 16 vCPUs (Intel Xeon)."]}}